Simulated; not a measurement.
{"formula": "HfTi4Zn5", "space_group": "P4/mmm", "property": "Bader charges", "method": {"name": "r²SCAN, with Bader's analysis of the density", "program": "our DFT code", "known_error": "In our tests on over 100 crystals, our DFT code's and VASP's mean charges of an element differed by 0.01 e in the median, and by about 0.3 e at most, in perchlorates, where our DFT code's match a calculation with all the electrons."}, "notes": ["A Bader charge is not an oxidation state: in a salt it's usually smaller, and in an alloy it also counts how the atoms share the space.", "Our own script averages the atoms' charges, and gives any maximum of the density on a bond between two like atoms of a non-metal or metalloid to those atoms.", "Electrons between the atoms, as in an electride, count as an atom's unless the density has a maximum there.", "The values leave out spin–orbit coupling."], "caution": "The crystal's structure or ground state is in some doubt; see the notes after the results.", "structure": {"cell": {"a": 3.161, "c": 15.721}, "sites": [["Hf", "1a", 0, 0, 0], ["Ti", "2g", 0, 0, 0.2076], ["Ti", "2g", 0, 0, 0.4024], ["Zn", "1d", 0.5, 0.5, 0.5], ["Zn", "2h", 0.5, 0.5, 0.1114], ["Zn", "2h", 0.5, 0.5, 0.305]], "relaxed_in": "r²SCAN", "starting_structure": "a calculated one from the Alexandria database"}, "values": {"mean_charges_e": {"Hf": 1.04, "Ti": 1.08, "Zn": -1.07}, "mean_basin_volumes_Å3": {"Hf": 16.4, "Ti": 12.1, "Zn": 18.4}}, "ground_state": {"method": "r²SCAN", "program": "our DFT code", "energy_above_hull_meV_per_atom": 32, "magnetic_order": "antiferromagnetic", "kind_of_order_is_decided_in_this_method": false}, "notes_on_the_results": {"notes": ["The remaining notes are on the crystal's structure and ground state.", "The magnetic order is undecided, since the lowest states are too close to rank with confidence. Only some starts reach its moments, and DFT often gives such a metal moments that the real one lacks, so this one's may not be real."]}, "run_times": {"this_property": ["Our DFT code, r²SCAN single point with Bader charges (20 atoms, 288 k-points, spin-polarised): 1.9 min on 16 vCPUs (AMD EPYC)."]}}